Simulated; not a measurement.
{"step": "SiI3N(CH3)2* → SiI2N(CH3)2* + I*", "face": "ScSi(010)", "about": "Part of a network of reactions for the thermal atomic layer deposition of ScSi on itself. The slab was cut from the crystal at rev-vdW-DF2's lattice (a = 3.975, b = 9.870, c = 3.658 Å), and is 7.6 Å thick, with its lowest 50% of atoms held and Sc and Si outermost. In rev-vdW-DF2 it had the lowest surface energy of 26 endings of 9 low-index faces that aren't polar, each in its smallest cell, at chemical potentials midway between those of the film's equilibria with its two neighbouring solids. In rev-vdW-DF2's tests of this slab with Cl, CO and an adatom, a finer k-mesh than the energies' moved an energy of adsorption by up to 0.01 eV (0.6%), a wider cell (where the site was the same) by 0.007 eV (0.3%), and more held layers by 0.02 eV (1.1%), where the percentages are of those energies' mean size. Its low work function can bring the program's warning of density in the vacuum, but 7.5 Å more vacuum moved the energies of HN(CH₃)₂, CH₃ and Br by at most 0.001 eV (0.1% of their binding).", "method": "Plane-wave PAW DFT in our DFT code. rev-vdW-DF2 made the structures and vibrations, from starts that learned potentials proposed, and r²SCAN+rVV10, optB88-vdW and RPBE are single points on those structures. optB88-vdW is close kin to rev-vdW-DF2, so their agreement shows little, and RPBE has no dispersion, so it binds large fragments too weakly. A star marks what is adsorbed. Each fragment is alone in its cell on a clean face, where a film that grows is crowded and rough. Energies are electronic, with no zero-point energy unless they say so. The slab is Sc32Si32, with its lowest 32 atoms held, in a cell of 1.16 nm² by 27.5 Å, with a dipole correction. Its k-mesh is 2×2 shifted for structures and 3×3 for energies, which are extrapolated from a Gaussian smearing of 0.2 eV. Each energy had a search for lower electronic states. rev-vdW-DF2's also tested for a magnet, and the other methods have spin only where it found one. Wavenumbers are with the slab held still, so by the reduced mass the stretch of a bond to one of its atoms is too low, by up to about half where that atom is much the lighter. Reactants and products are each at their lowest found, and apart, from runs that aren't among those timed here. For a metal complex that any cycle doses, a whole silane, H2, O2, O3 and N2O, that is only among the forms in which it lands from the gas. Free molecules and solids were relaxed in rev-vdW-DF2 too, in cells and meshes of their own, and each method has one cutoff for them and the slab. Atoms count as bonded within 1.22 times the sum of their covalent radii plus 0.1 Å, and hollows of different stacking aren't told apart.", "search": "The learned potential PET-MAD began 18 scans and 40 guesses with the bonds half made, and refined the lowest, which it also tried at 24 other places. Another learned potential climbed from 32 copies of the lowest tops. DFT tried 4 of the lowest paths, and a lower one may exist. Moves between sites and conformers are taken to be faster than the step. One calculator jumped between all these structures, which is the likely cause of any warning on its trajectory's energy.", "known_errors": ["Against 15 barriers of small molecules on Ru, Rh, Ir and NiAl, derived from measurements (three are those of functionals that match molecular beams, one of them RPBE), the mean absolute error was 0.41 eV (46% of the mean size) in rev-vdW-DF2, 0.50 (55%) in r²SCAN+rVV10, 0.35 (39%) in optB88-vdW and 0.16 (18%) in RPBE. On average rev-vdW-DF2 put the 7 from the gas 0.56 eV (77%) too low, the 5 splittings on the surface 0.29 eV (31%) too low and the 3 recombinations 0.28 eV (22%) too high. In rev-vdW-DF2, 29 differences between them of over 0.2 eV (0.87 on average) were 58% off, and 86% had the right sign. So rev-vdW-DF2 missed our pass mark (0.2 eV and 25%, with differences under 50% off and 85% right in sign). RPBE met it. Trends between faces are barely tested. No measured case had a halogen, a precursor or a large ligand, or was on Mo or a silicide.", "A random 162 steps were searched again on PET-MAD alone, about three times as hard and from another seed. In rev-vdW-DF2 its top was over 0.1 eV lower (about 14% of a typical barrier) in 24, and that much higher in 11. Only 10 of the lower ones were converged saddles that lead to the products, and those were at most 0.5 eV lower.", "As a test of the program alone, VASP made r²SCAN+rVV10 single points on the same structures for 1099 steps of smaller fragments without spin. Its barriers differed from our DFT code's by a mean 0.004 eV (0.6% of their mean size), and by at most 0.03."], "outcome": "On the lowest proposed path DFT found no saddle, and its start relaxed straight to the products. The top is no stationary point: DFT relaxed it with its reacting coordinates held where PET-MAD's path was highest, and with springs on any other bond within the adsorbate that was about to part.", "top_above_the_free_molecule_eV": {"rev-vdW-DF2": -1.32, "r²SCAN+rVV10": -1.28, "optB88-vdW": -1.5, "RPBE": -0.15, "range": "1.35 eV, 127% of their mean size (0.22 eV without RPBE)", "signs": "agree"}, "rates": {"about": "By transition-state theory, at kT/h over the highest in free energy of the top and the two sides, with no tunnelling, diffusion or count of equivalent paths. Where two fragments meet, a constant is per site, and is to be multiplied by both coverages. The adsorbate's atoms vibrate harmonically on a rigid slab, with imaginary modes and those under 50 cm⁻¹ raised to that, which understates the entropy of what is loosely bound.", "°C": [200, 300, 400], "backward": {"rev-vdW-DF2_zero_point_change_to_the_top_eV": -0.03, "rev-vdW-DF2_prefactor_over_the_top_at_300_°C_per_s": "3.1e+12", "log10_rate_constant_per_s": {"rev-vdW-DF2": [-24.6, -18.1, -13.6], "r²SCAN+rVV10": [-26.6, -19.8, -15.0], "optB88-vdW": [-24.9, -18.4, -13.8], "RPBE": [-21.5, -15.6, -11.4], "range": [5.1, 4.2, 3.6], "range_without_RPBE": [2.0, 1.7, 1.4]}}}, "in_rev-vdW-DF2": {"apart": {"SiI2N(CH3)2*": "N to 1 Sc; Si to 2 Sc; I to 2 Sc", "I*": "I to 2 Sc"}, "along_the_path": {"top": {"eV_against_the_top_on_the_structures_mesh": 0.0, "parting_Si10–I13_Å": 2.78, "bonded": "C to 1 Sc; H to 1 Sc; I to 2 Sc"}, "after": {"eV_against_the_top_on_the_structures_mesh": -2.3, "parting_Si10–I13_Å": 6.06, "bonded": "C to 1 Sc; H to 1 Sc; I to 2 Sc (×2)"}}, "at_the_top": {"bonds_to_the_slab_Å": {"C1–Sc(s)": [2.77], "H8–Sc(s)": [2.29], "I13–Sc(s)": [3.07, 3.07]}, "own_bonds_Å": {"C1–N5": 1.45, "N5–C6": 1.45, "N5–Si10": 1.76, "Si10–I11": 2.58, "Si10–I12": 2.56, "Si10–I13": 2.78}, "bader_charge_e": -0.82, "bader_charges_e": {"C1": 0.29, "N5": -1.41, "C6": 0.3, "Si10": 1.41, "I11": -0.4, "I12": -0.43, "I13": -0.53}, "work_function_eV": {"clean": 2.93, "with_it": 4.31}, "d_band_centre_of_the_bonded_atoms_when_clean_eV": 1.38, "largest_move_of_a_slab_atom_Å": 0.11, "wavenumbers_cm-1": "12i 10 16 19 38 41 43 56 75 94 112 140 167 167 225 288 320 341 405 440 633 943 1027 1068 1089 1199 1207 1354 1376 1406 1438 1477 1491 2625 2732 2803 2887 2944 2975", "structure_Å": "C1 0.00 0.00 2.75; H2 -0.24 0.81 2.03; H3 -0.79 0.03 3.52; H4 -0.10 -1.01 2.29; N5 1.33 0.22 3.30; C6 2.04 1.42 2.88; H7 1.33 2.23 2.62; H8 2.73 1.19 2.02; H9 2.68 1.80 3.69; Si10 2.20 -0.94 4.30; I11 3.02 0.40 6.34; I12 0.48 -2.78 4.75; I13 4.16 -1.92 2.59; Sc(s) -0.19 -0.41 0.02; Sc(s) 2.28 2.26 0.04; Sc(s) 2.79 -3.07 0.09; Sc(s) 5.18 -0.47 0.09"}}, "notes": ["SiI3N(CH3)2* has no energy, as it relaxed to SiN(CH3)2* + 3 I*."], "doubts": ["Some of these results are doubtful; see the notes after them."], "notes_on_the_results": {"doubts": ["On PET-MAD the molecule broke as it landed in 101 of 112 tries, so it probably also has a faster way to split than this one."]}, "run_times": ["a search for a fragment's poses with the learned potential PET-MAD (77 atoms): 989 s on 16 vCPUs (Intel Xeon).", "a search for a step's saddles with the learned potential PET-MAD (77 atoms): 1,655 s on 16 vCPUs (AMD EPYC).", "rev-vdW-DF2 search for a saddle and its ends in our DFT code, with the learned potential PET-MAD choosing the steps (77 atoms): 1,458 s on 16 vCPUs (Intel Xeon).", "rev-vdW-DF2 relaxation of a slab in our DFT code (64 atoms): 66 s on 16 vCPUs (Intel Xeon).", "rev-vdW-DF2 single point on a slab in our DFT code, with a search for lower electronic states, 3 runs (64 to 77 atoms): 44 to 925 s each on 16 vCPUs (Intel Xeon).", "r²SCAN+rVV10 single point on a slab in our DFT code, with a search for lower electronic states, 2 runs (64 to 77 atoms): 309 to 321 s each on 16 vCPUs (Intel Xeon).", "optB88-vdW single point on a slab in our DFT code, with a search for lower electronic states, 2 runs (64 to 77 atoms): 57 s each on 16 vCPUs (AMD EPYC, Intel Xeon).", "RPBE single point on a slab in our DFT code, with a search for lower electronic states, 2 runs (64 to 77 atoms): 38 to 61 s each on 16 vCPUs (AMD EPYC, Intel Xeon).", "searches for saddles and their ends with a learned potential, and not DFT (77 atoms): 51 s on one shared H100.", "rev-vdW-DF2 force constants of an adsorbate by finite differences in our DFT code, 3 runs (77 atoms): 527 to 930 s each on 16 vCPUs (AMD EPYC, Intel Xeon)."]}